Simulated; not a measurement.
{"formula": "Hg2GeO4", "space_group": "Fddd", "property": "effective masses", "method": {"name": "r²SCAN without spin–orbit coupling or phonons, as the bare bands' conductivity masses, averaged over each edge's carriers at 300 K", "program": "The DFT code and BoltzTraP2 26.3.1", "known_error": "We have no test on bands as narrow as its holes', whose masses depend strongly on the functional, and whose real carriers often hop as small polarons, while in our tests the electrons' masses of 12 semiconductors were 8% off HSE06's."}, "notes": ["The layers lie in the ac plane.", "By the lengths of its bonds it only just counts as layered, so the mass within its layers needn't be that of separate sheets.", "A carrier's mass is the harmonic mean over directions.", "The distance to the next band is the least at one k-point, among the states within 0.1 eV of the edge.", "Coordinates of k are in the reciprocal axes of the conventional cell.", "The remaining notes are on the crystal's structure and ground state.", "The gap in r²SCAN is typically 20 to 30% too narrow, by our tests."], "caution": "Some of these results are doubtful; see the notes after them.", "values": {"electron_mass_mₑ": 0.42, "electron_masses_by_direction_mₑ": {"along c": 0.25, "along a": 0.57, "along b": 0.68}, "electron_mass_within_layers_mₑ": 0.35, "electron_density_of_states_mass_mₑ": 0.46, "effective_density_of_conduction_states_at_300_K_per_cm3": 7.8e+18, "conduction_bottom_at": "Γ", "distance_to_the_next_conduction_band_eV": 2.68, "hole_mass_mₑ": 3.3, "hole_masses_by_direction_mₑ": {"along a": 2.4, "along c": 3.0, "along b": 6.6}, "hole_mass_within_layers_mₑ": 2.7, "hole_density_of_states_mass_mₑ": 10, "effective_density_of_valence_states_at_300_K_per_cm3": 8e+20, "valence_top_at": "Γ", "distance_to_the_next_valence_band_eV": 0.0}, "structure": {"origin_choice": 2, "cell": {"a": 6.686, "b": 10.81, "c": 11.49}, "sites": [["Hg", "16f", 0.125, 0.4481, 0.125], ["Ge", "8a", 0.125, 0.125, 0.125], ["O", "32h", 0.0191, 0.272, 0.4589]], "relaxed_in": "r²SCAN", "starting_structure": "a measured one from the Crystallography Open Database"}, "ground_state": {"method": "r²SCAN", "program": "dft", "energy_above_hull_meV_per_atom": 2, "magnetic_order": "none"}, "notes_on_the_results": {"notes": ["HSE06 puts the valence top near k = (0.72, 0, 0), so the holes' masses may differ from these."]}, "run_times": {"this_property": ["r²SCAN single point with band energies, 2 runs (14 atoms, 45 k-points): 11 s (bands at 1 k-point) and 16 s (bands at 57 k-points) on 4 vCPUs (AMD EPYC).", "r²SCAN single point with band energies, 5 runs (14 atoms, 45 k-points): from 13 s (bands at 157 k-points) to 18 s (bands at 320 k-points) on 16 vCPUs (AMD EPYC), summing to 77 s.", "BoltzTraP2, band interpolation and Boltzmann transport (14 atoms, 5 bands, 719 irreducible k-points): 25 s on 4 vCPUs (AMD EPYC).", "Together these used 24 vCPU-minutes."]}}